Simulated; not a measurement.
{"formula": "Cs3RhCl6", "space_group": "C2/m", "property": "spin–orbit splittings at the band edges", "method": {"name": "r²SCAN with spin–orbit coupling", "program": "dft", "known_error": "In our tests on 11 semiconductors with no atom heavier than tellurium, r²SCAN's split-off energies were typically 5% under the measured ones (in Carrier and Wei, arXiv:cond-mat/0403409), while its gaps are usually too narrow, and its spin splittings have had only one test against measurement (Sakano et al., arXiv:1205.3005)."}, "notes": ["The bands, and so the gap, were made self-consistent with spin–orbit coupling, with no atom moved.", "The crystal has an inversion, which with time reversal keeps every level twofold, so no band's spins are split.", "Coordinates of k are in the reciprocal axes of the conventional cell.", "The remaining notes are on the crystal's structure and ground state.", "In our tests on compounds of Rh, Ir, Pd, Pt or Au with oxygen or a halogen, the gap in r²SCAN+rVV10 was typically 30 to 50% narrower than HSE06's, which may itself be too wide."], "caution": "Some of these results are doubtful; see the notes after them.", "values": {"r²SCAN_gap_without_the_coupling_eV": 2.25, "r²SCAN_gap_with_the_coupling_eV": 2.19, "valence_top_at": "zone-boundary point k = (0.5, 0.5, −0.5)", "conduction_bottom_at": "zone-boundary point k = (1, 0, 0)", "valence_spin_splitting_meV": 0, "valence_spin_splitting_coefficient_α_eV_Å": 0, "conduction_spin_splitting_meV": 0, "conduction_spin_splitting_coefficient_α_eV_Å": 0}, "structure": {"cell": {"a": 12.954, "b": 7.419, "c": 8.076, "beta": 122.36}, "sites": [["Cs", "2a", 0, 0, 0], ["Cs", "4i", 0.2351, 0, 0.737], ["Rh", "2d", 0, 0.5, 0.5], ["Cl", "4i", 0.2958, 0, 0.2329], ["Cl", "8j", 0.0451, 0.2772, 0.3415]], "relaxed_in": "r²SCAN+rVV10", "starting_structure": "a calculated one from the Open Quantum Materials Database"}, "ground_state": {"method": "r²SCAN+rVV10", "program": "dft", "energy_above_hull_meV_per_atom": 37, "magnetic_order": "none"}, "notes_on_the_results": {"notes": ["Without the coupling, the valence edge at the zone-boundary point k = (0.5, 0.5, −0.5) has three levels within 260 meV. With it, the second pair of levels there lies 173 meV lower than the first, and the third 367 meV lower. The closest fit to one threefold level has a split-off energy of 208 meV, with the reverse of the coupling's sign in p orbitals. That doesn't count as a value, since unrelated levels can fit an energy so far under their spread by chance.", "Without the coupling, the conduction edge isn't a threefold level that lies clear of the other bands, so it gets no split-off energy.", "The remaining notes are on the crystal's structure and ground state.", "Another structure of this formula, one built by analogy with a form of K₃RhCl₆, in space group P2_1/c, lies 32 meV per atom below the crystal."]}, "run_times": {"this_property": ["r²SCAN single point, 2 runs (10 atoms): 8 s (3×3×3 k-mesh) and 17 s (120 k-points) on 4 vCPUs (Intel Xeon).", "r²SCAN single point with band energies (10 atoms, 3×3×3 k-mesh, bands at 76 k-points): 6 s on 16 vCPUs (AMD EPYC).", "r²SCAN single point with band energies (10 atoms, 3×3×3 k-mesh, bands at 17 k-points): 6 s on 4 vCPUs (AMD EPYC).", "r²SCAN+SOC single point with band energies (10 atoms, 3×3×3 k-mesh, with a search for the band edges over many further k-points): 8 s on 16 vCPUs (AMD EPYC).", "Together these used 5.8 vCPU-minutes."]}}